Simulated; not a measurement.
{"formula": "Cu2ZnSnS4", "space_group": "I-42m", "property": "point defect", "of": {"defect": "N on S's site"}, "method": {"name": "DD-RSH-CAM supercell at one k-point, with the atoms held where r²SCAN left them after a search in PBEsol, and corrected for its size", "program": "VASP 6.6.1, with our DFT code for the band gap and the permittivities, and pydefect 0.10.1 for the correction", "known_error": "Four deep acceptors' levels were 0.4 to 1.2 eV deeper than measured."}, "notes": ["Those differ slightly, which adds to the error of any difference between the runs, and can by itself fail a check.", "Only the nearest neighbours are listed, so longer bonds may be left out.", "The remaining notes are on the crystal's structure and ground state.", "r²SCAN puts Cu's and Ag's filled d levels too high, so such a compound's gap is typically 0.6 to 1.1 eV too narrow, and can close."], "caution": "Some of these results are doubtful; see the notes after them.", "values": {"host_band_gap_eV": 1.56, "stable_charges": [0, -1], "transition_levels": [{"charges": "0/-1", "above_valence_band_eV": 1.31, "below_conduction_band_eV": 0.25}]}, "structure": {"cell": {"a": 5.404, "c": 10.855}, "sites": [["Cu", "4d", 0, 0.5, 0.25], ["Zn", "2a", 0, 0, 0], ["Sn", "2b", 0, 0, 0.5], ["S", "8i", 0.2424, 0.2424, 0.1328]], "relaxed_in": "r²SCAN", "starting_structure": "a calculated one from the Materials Project"}, "ground_state": {"method": "r²SCAN", "program": "our DFT code", "energy_above_hull_meV_per_atom": 5, "magnetic_order": "none"}, "notes_on_the_results": {"notes": ["Charges from +1 to −1 were calculated, in a supercell of 48 atoms whose images lie 10.1 Å apart. There, at one mean-value k-point, away from Γ, VASP relaxed six defect structures with PBEsol, and then, with r²SCAN, the best at each charge that the defect held. A relaxation stops, often at its first step in the second functional, once it is predicted to gain under 4 meV more in the first or 8 meV in the second, and that gain is counted. One that runs out of steps may have up to 50 meV left. The size correction (after Kumagai and Oba) uses a static permittivity of 10.5 to 11.2 by axis, from our DFT code's perturbation theory with r²SCAN. That functional gives this crystal a direct gap of only 0.33 eV, so the permittivity is a rough one, from a coarse k-mesh that avoids the points of high symmetry.", "VASP then ran DD-RSH-CAM on three of the defect's structures and on the perfect cell, with the atoms held. Those are the states that were stable in r²SCAN or might become so, and the hybrid hasn't tested any other charge. The valence-band top is the perfect cell's highest level, moved by r²SCAN's step from its k-point to the true top, and the gap of 1.6 eV is DD-RSH-CAM's by our DFT code. These values leave out spin–orbit coupling, which hardly changes the ground state's gap. DD-RSH-CAM's share of exact exchange falls from 100% at short range to 11% at long range, which is the inverse of the crystal's electronic permittivity, and is half way between at 0.4 Å. In our tests DD-RSH-CAM gives Cu₂O its measured gap, but makes those of CuCl, CuBr and CuI 0.5 to 0.8 eV too wide.", "As the Fermi level rises through the gap, the defect's charge goes from 0 to −1. (0/−1) lies 1.31 eV above the valence-band top and 0.25 eV below the conduction-band bottom. No positive state was found to be stable in the gap.", "Counting from the valence-band top, the study from r²SCAN's energies, in HSE06's gap of 1.2 eV, has (0/−1) at 0.75 eV. That puts (0/−1) 0.41 eV below HSE06's conduction-band bottom. Not all of that study's levels are settled.", "At a charge of −1, it has 1 Zn at 1.97 Å, 2 Cu at 1.98 Å and 1 Sn at 2.04 Å, where S had 2 Cu at 2.30 Å, 1 Zn at 2.35 Å and 1 Sn at 2.44 Å. At a charge of 0, with one unpaired electron and 82% of the atoms' spin on one Cu, it has 2 Cu at 1.95 Å, 1 Zn at 1.99 Å and 1 Sn at 2.07 Å, where S had 2 Cu at 2.30 Å, 1 Zn at 2.35 Å and 1 Sn at 2.44 Å.", "At a charge of 0, DD-RSH-CAM leaves a force of 1.2 eV/Å, net of any in the perfect cell, on an atom, so that state might gain up to some tenths of an eV by relaxing.", "Another form of this crystal is 3 meV per atom lower, so this one may be unstable to a distortion that this supercell can't hold."]}, "run_times": {"this_property": ["Our DFT code, r²SCAN DFPT permittivity and Born charges with their ground state (8 atoms, 245 k-points, further k-points of its own for the field's response): 35 s on 16 vCPUs (AMD EPYC).", "Our DFT code, RPA@r²SCAN dielectric matrix at one q-point with its ground state (8 atoms, 4 k-points, 661 empty bands, 150 eV screening cutoff): 13 s on 16 vCPUs (AMD EPYC).", "Our DFT code, DD-RSH-CAM single point (8 atoms, 5×5×5 k-mesh): 60 s on 16 vCPUs (AMD EPYC).", "Our DFT code, DD-RSH-CAM's screened stand-in single point with band energies (8 atoms, 5×5×5 k-mesh, bands at 1 k-point): 63 s on 16 vCPUs (AMD EPYC).", "Our DFT code, HSE06 single point with band energies (8 atoms, 5×5×5 k-mesh, bands at 1 k-point): 46 s on 16 vCPUs (AMD EPYC).", "Our DFT code, r²SCAN single point with band energies (8 atoms, 147 k-points, bands at 4 k-points): 7 s on 4 vCPUs (AMD EPYC).", "Our DFT code, r²SCAN DFPT permittivity and Born charges with their ground state (8 atoms, 75 k-points): 5.6 min on 4 vCPUs (AMD EPYC).", "Our DFT code, r²SCAN DFPT Γ-point phonons with their ground state (8 atoms, 75 k-points): 5.6 min on 16 vCPUs (AMD EPYC).", "pydefect, finite-size charge corrections, 11 runs: 2 to 3 s each on 4 vCPUs, summing to 26 s.", "Its runs, timed or not, include those on the perfect crystal, and the semilocal search for the defect's structures."]}}